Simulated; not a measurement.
{"series": "F (off-centre in a vacancy of Mo) paired with another guest in Mo", "what_changes": "the other guest", "about": "These values are gathered from the members' own records, and the series may have further members that aren't given here. A pair of members is compared in the methods that have both. The methods disagree on it if two put it in opposite orders, each by more than any stated margin, and it's otherwise too close to tell if one is within that margin. Signs are counted likewise. A percentage is null where the mean size is within the margin. Agreement between methods doesn't show that they're right.", "quantities": [{"quantity": "the greatest binding energy among the forms calculated, positive where the two attract, in eV", "methods_and_checks": ["Plane-wave PAW DFT in VASP 6.6.1, at 0 K and with no zero-point energy, in one periodic supercell of the ideal crystal. The learned potential PET-MAD proposed starts, and r²SCAN relaxed them. PBEsol and RPBE are single points on those structures, scaled to each one's own volume, and might themselves prefer others. All three share r²SCAN's corrections for a denser k-mesh and for elastic images. Against five measured pairs of substitutional metals in Cu and Ag, r²SCAN's mean error is 0.03 eV (29%), and it missed our mark on their differences, so close members may be out of order. It binds six measured pairs with interstitial guests in Nb and Ta 8 to 80% too weakly, which met our mark for two interstitials, and missed it for an interstitial with a substitutional guest. Compounds haven't been checked. In three tests in Al and Cu, a larger cell moved r²SCAN's values by 0.001 to 0.08 eV (2 to 60%)."], "members": [{"member": "Al (in place of Mo)", "note": "r²SCAN's are 2.45 Å apart. Its own record lists doubts.", "r²SCAN": 0.236, "PBEsol": 0.294, "RPBE": 0.255}, {"member": "B (between the sites)", "note": "r²SCAN's are 2.26 Å apart. Its own record lists doubts.", "r²SCAN": 1.971, "PBEsol": 2.013, "RPBE": 1.709}, {"member": "C (between the sites)", "note": "r²SCAN's are 2.51 Å apart. Its own record lists doubts.", "r²SCAN": 1.535, "PBEsol": 1.536, "RPBE": 1.336}, {"member": "Cl (in place of Mo)", "note": "r²SCAN's are 2.41 Å apart. Its own record lists doubts.", "r²SCAN": 1.824, "PBEsol": 1.551, "RPBE": 1.593}, {"member": "Cu (in place of Mo)", "note": "r²SCAN's are 2.58 Å apart. Its own record lists doubts.", "r²SCAN": 0.556, "PBEsol": 0.533, "RPBE": 0.507}, {"member": "F (off-centre in a vacancy of Mo)", "note": "r²SCAN's are 2.32 Å apart. Its own record lists doubts.", "r²SCAN": 2.121, "PBEsol": 2.01, "RPBE": 1.967}, {"member": "H (between the sites)", "note": "r²SCAN's are 2.37 Å apart. Its own record lists doubts.", "r²SCAN": 0.987, "PBEsol": 0.994, "RPBE": 0.904}, {"member": "N (between the sites)", "note": "r²SCAN's are 2.51 Å apart. Its own record lists doubts.", "r²SCAN": 1.903, "PBEsol": 1.899, "RPBE": 1.722}, {"member": "O (between the sites)", "note": "r²SCAN's are 2.43 Å apart. Its own record lists doubts.", "r²SCAN": 2.653, "PBEsol": 2.657, "RPBE": 2.461}, {"member": "Ru (in place of Mo)", "note": "r²SCAN's are 3.45 Å apart. Its own record lists doubts.", "r²SCAN": 0.423, "PBEsol": 0.381, "RPBE": 0.372}, {"member": "S (in place of Mo)", "note": "r²SCAN's are 2.67 Å apart. Its own record lists doubts.", "r²SCAN": 1.281, "PBEsol": 1.109, "RPBE": 1.119}, {"member": "Si (in place of Mo)", "note": "r²SCAN's are 2.65 Å apart. Its own record lists doubts.", "r²SCAN": 0.322, "PBEsol": 0.328, "RPBE": 0.31}, {"member": "Ti (in place of Mo)", "note": "r²SCAN's are 2.07 Å apart. Its own record lists doubts.", "r²SCAN": 0.395, "PBEsol": 0.374, "RPBE": 0.369}, {"member": "W (in place of Mo)", "note": "r²SCAN's are 4.17 Å apart. Its own record lists doubts.", "r²SCAN": 0.008, "PBEsol": 0.008, "RPBE": 0.007}], "agreement": {"margin": 0.02, "all methods": {"on_each_member's_sign": {"agree": 13, "disagree": 0, "too_close_to_tell": 1}, "on_each_pair's_order": {"agree": 87, "disagree": 0, "too_close_to_tell": 4}}, "PBEsol against r²SCAN": {"on_each_member's_sign": {"agree": 13, "disagree": 0, "too_close_to_tell": 1}, "on_each_pair's_order": {"agree": 88, "disagree": 0, "too_close_to_tell": 3}, "mean_difference": -0.0377, "mean_absolute_difference_as_percent_of_the_mean_size": 4.7, "mean_absolute_difference_in_changes_between_members_as_percent_of_their_mean_size": 9.1}, "RPBE against r²SCAN": {"on_each_member's_sign": {"agree": 13, "disagree": 0, "too_close_to_tell": 1}, "on_each_pair's_order": {"agree": 89, "disagree": 0, "too_close_to_tell": 2}, "mean_difference": -0.113, "mean_absolute_difference_as_percent_of_the_mean_size": 10.0, "mean_absolute_difference_in_changes_between_members_as_percent_of_their_mean_size": 11.1}}}, {"quantity": "the binding energy of the closest form calculated (r²SCAN's lowest of any within 0.15 Å of the least distance), positive where the two attract, in eV", "methods_and_checks": ["Plane-wave PAW DFT in VASP 6.6.1, at 0 K and with no zero-point energy, in one periodic supercell of the ideal crystal. The learned potential PET-MAD proposed starts, and r²SCAN relaxed them. PBEsol and RPBE are single points on those structures, scaled to each one's own volume, and might themselves prefer others. All three share r²SCAN's corrections for a denser k-mesh and for elastic images. Against five measured pairs of substitutional metals in Cu and Ag, r²SCAN's mean error is 0.03 eV (29%), and it missed our mark on their differences, so close members may be out of order. It binds six measured pairs with interstitial guests in Nb and Ta 8 to 80% too weakly, which met our mark for two interstitials, and missed it for an interstitial with a substitutional guest. Compounds haven't been checked. In three tests in Al and Cu, a larger cell moved r²SCAN's values by 0.001 to 0.08 eV (2 to 60%)."], "members": [{"member": "Al (in place of Mo)", "note": "r²SCAN's are 1.99 Å apart. Its own record lists doubts.", "r²SCAN": 0.155, "PBEsol": 0.222, "RPBE": 0.208}, {"member": "B (between the sites)", "note": "r²SCAN's are 1.47 Å apart. Its own record lists doubts.", "r²SCAN": 1.747, "PBEsol": 1.973, "RPBE": 1.622}, {"member": "C (between the sites)", "note": "r²SCAN's are 2.32 Å apart. Its own record lists doubts.", "r²SCAN": 0.774, "PBEsol": 0.791, "RPBE": 0.638}, {"member": "Cl (in place of Mo)", "note": "r²SCAN's are 2.41 Å apart. Its own record lists doubts.", "r²SCAN": 1.824, "PBEsol": 1.551, "RPBE": 1.593}, {"member": "Cu (in place of Mo)", "note": "r²SCAN's are 2.38 Å apart. Its own record lists doubts.", "r²SCAN": 0.387, "PBEsol": 0.381, "RPBE": 0.359}, {"member": "F (off-centre in a vacancy of Mo)", "note": "r²SCAN's are 2.32 Å apart. Its own record lists doubts.", "r²SCAN": 2.121, "PBEsol": 2.01, "RPBE": 1.967}, {"member": "H (between the sites)", "note": "r²SCAN's are 2.13 Å apart. Its own record lists doubts.", "r²SCAN": 0.925, "PBEsol": 0.917, "RPBE": 0.848}, {"member": "N (between the sites)", "note": "r²SCAN's are 2.30 Å apart. Its own record lists doubts.", "r²SCAN": 1.257, "PBEsol": 1.25, "RPBE": 1.121}, {"member": "O (between the sites)", "note": "r²SCAN's are 2.23 Å apart. Its own record lists doubts.", "r²SCAN": 2.141, "PBEsol": 2.142, "RPBE": 1.994}, {"member": "Ru (in place of Mo)", "note": "r²SCAN's are 2.66 Å apart. Its own record lists doubts.", "r²SCAN": 0.368, "PBEsol": 0.338, "RPBE": 0.337}, {"member": "S (in place of Mo)", "note": "r²SCAN's are 2.67 Å apart. Its own record lists doubts.", "r²SCAN": 1.281, "PBEsol": 1.109, "RPBE": 1.119}, {"member": "Si (in place of Mo)", "note": "r²SCAN's are 2.65 Å apart. Its own record lists doubts.", "r²SCAN": 0.322, "PBEsol": 0.328, "RPBE": 0.31}, {"member": "Ti (in place of Mo)", "note": "r²SCAN's are 2.07 Å apart. Its own record lists doubts.", "r²SCAN": 0.395, "PBEsol": 0.374, "RPBE": 0.369}, {"member": "W (in place of Mo)", "note": "r²SCAN's are 2.35 Å apart. Its own record lists doubts.", "r²SCAN": -0.168, "PBEsol": -0.138, "RPBE": -0.146}], "agreement": {"margin": 0.02, "all methods": {"on_each_member's_sign": {"agree": 14, "disagree": 0}, "on_each_pair's_order": {"agree": 85, "disagree": 2, "too_close_to_tell": 4}}, "PBEsol against r²SCAN": {"on_each_member's_sign": {"agree": 14, "disagree": 0}, "on_each_pair's_order": {"agree": 85, "disagree": 2, "too_close_to_tell": 4}, "mean_difference": -0.0201, "mean_absolute_difference_as_percent_of_the_mean_size": 7.0, "mean_absolute_difference_in_changes_between_members_as_percent_of_their_mean_size": 13.3}, "RPBE against r²SCAN": {"on_each_member's_sign": {"agree": 14, "disagree": 0}, "on_each_pair's_order": {"agree": 86, "disagree": 1, "too_close_to_tell": 4}, "mean_difference": -0.085, "mean_absolute_difference_as_percent_of_the_mean_size": 9.7, "mean_absolute_difference_in_changes_between_members_as_percent_of_their_mean_size": 10.7}}}]}